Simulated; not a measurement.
{"material": "Pm-3m VIr₃(100) on Fm-3m YSe(100)", "family": "joints between two conductors", "design": {"substrate": "YSe", "film": "VIr3", "fit": 1}, "method": "One abrupt interface between two stoichiometric slabs in vacuum, at 0 K, with the film strained to the substrate. Indices are on the axes of each space group's standard setting. Each crystal was relaxed beforehand in r²SCAN+rVV10 in VASP. The learned potential PET-MAD ranked its faces and endings, and with D3 chose the arrangement, and but for magnetic metals and some other magnets set the film's thinning and inner displacements and each slab's far face, which DFT holds as they are. r²SCAN+rVV10 in our DFT code (PAW, 480 eV, dipole correction) relaxed up to 6 Å on each side of the interface, and the same atoms of each slab alone, for up to three pairs of endings. The values are those of the pair with the highest work of separation less the cost of its two cuts, which is the potential's less what the bare slabs gain in DFT.", "check_against_measurements": {"summary": "The works were compared with published values for 30 pairs. The 6 pairs of solid elements, whose values rest on estimated surface energies, were 0.27 J/m² off (root mean square), but the 24 of a metal on a carbide, nitride or boride, mostly measured as liquid drops and then raised by 28% (the median by which the solid metals' calculated surface energies exceed their liquids' measured surface tensions), were 1.3 J/m² too high on average, and their differences hardly beat predicting none (1.15 against 1.26 J/m²). The work functions of 41 faces, nearly all of elements, were 0.31 eV off, and 0.11 eV too low on average. Works between other compounds, and the distance, are unchecked. About a fifth of the library was added after this comparison: most of its magnets, ordered alloys and semimetals, every crystal of over 24 atoms, and those with Pr, Nd or a noble gas.", "properties": {"work of separation": {"bar": "missed, with an error in a change of 1.18 J/m², against a bar of 0.45 and 1.44 for predicting no change", "least_change_taken_as_resolved": "1.45 J/m²"}, "contact potential": {"bar": "missed, with an error in a change of 0.41 eV, against a bar of 0.30 and 0.82 for predicting no change", "least_change_taken_as_resolved": "0.45 eV"}}}, "warnings": ["Nothing tests how far the two crystals would react in time, or whether this interface could be grown. Other faces, endings or oxygen contents can give very different values."], "substrate": {"formula": "YSe", "space_group": "Fm-3m", "lattice_lengths_A": [5.742, 5.742, 5.742], "face": "(100)", "cells_in_the_ending": 1, "outer_planes_before_relaxing": "YSe, YSe at 2.9 Å", "on_the_relaxed_bare_face": "each element's outermost atom lies at a depth of 0.0 Å for Se and 0.4 Å for Y", "bare_work_function_eV": 2.65}, "film": {"formula": "VIr3", "space_group": "Pm-3m", "lattice_lengths_A": [3.8, 3.8, 3.8], "face": "(100)", "cells_in_the_ending": 1, "outer_planes_before_relaxing": "Ir₂, VIr at 1.9 Å", "on_the_relaxed_bare_face": "each element's outermost atom lies at a depth of 0.0 Å for Ir and 1.8 Å for V", "note": "The lattice lengths are the unstrained crystal's, and the bare levels the strained film's.", "bare_work_function_eV": 5.26}, "fit": "5 cells of VIr₃(100) on 4 of YSe(100), with [02-1] along [011], in 65.9 Å² and 120 atoms; the film is strained by −4.4% and −4.4% in the plane and +3.1% along its normal", "values": {"work_of_separation_J_per_m2": 2.68, "shortest_distance_across_A": 2.81, "contact_potential_eV": 2.61}, "standard_errors": {}, "definitions": {"work_of_separation_J_per_m2": "The energy to part the interface into two relaxed slabs, with the film still strained.", "shortest_distance_across_A": "The shortest distance between an atom of the substrate and one of the film.", "contact_potential_eV": "The film's work function less the substrate's, on the bare faces that join."}, "search": ["the learned potential PET-MAD, with D3's dispersion, relaxed 32 placings of 2 pairs of endings, and has a work of separation of 2.73 J/m² for this one", "YSe ends, before relaxing and in one cell of its face, in YSe, YSe at 2.9 Å", "VIr₃ ends, before relaxing and in one cell of its face, in Ir₂, VIr at 1.9 Å"], "other_endings": ["in the same DFT with VIr₃ ending in VIr, Ir₂ at 1.9 Å, which ranks 0.28 J/m² behind: contact potential +2.66 eV and work of separation 2.43 J/m², with a bare work function of 5.31 eV for VIr₃ and Ir–Y nearest across (its joined cell's furthest atom, of Y, moved 0.74 Å)"], "bonding": "shortest distance across 2.81 Å (Ir–Y, the film's atom first); contacts within 1.17 times their covalent radii and 0.7 Å of both atoms' shortest: Ir–Y 12.1 per nm² at 2.81–2.83 Å", "structure": {"cell_A": [[8.12, 0.0, 0.0], [0.0, 8.12, 0.0], [0.0, 0.0, 43.2]], "symbols": "Y Se Y Se Y Se Y Se Y Se Y Se Y Se Y Se Y Se Y Se Y Se Y Se Y Se Y Se Y Se Y Se Y Se Y Se Y Se Y Se V Ir Ir Ir V Ir Ir Ir V Ir Ir Ir V Ir Ir Ir V Ir Ir Ir V Ir Ir Ir V Ir Ir Ir V Ir Ir Ir V Ir Ir Ir V Ir Ir Ir V Ir Ir Ir V Ir Ir Ir V Ir Ir Ir V Ir Ir Ir V Ir Ir Ir V Ir Ir Ir V Ir Ir Ir V Ir Ir Ir V Ir Ir Ir V Ir Ir Ir", "substrate_atoms": 40, "positions_from_the_learned_potential_A": [[8.12, 8.12, 7.71], [2.03, 2.03, 7.31], [2.03, 2.02, 10.29], [8.12, 8.12, 10.43], [0.0, 0.0, 13.22], [2.03, 2.03, 13.22], [2.03, 2.03, 16.05], [0.0, 0.0, 16.15], [8.11, 0.01, 19.77], [2.03, 2.02, 18.83], [8.12, 4.06, 7.71], [2.03, 6.09, 7.31], [2.03, 6.08, 10.29], [8.12, 4.06, 10.43], [0.0, 4.06, 13.22], [2.03, 6.09, 13.22], [2.03, 6.09, 16.09], [8.12, 4.06, 16.15], [0.01, 4.06, 19.77], [2.03, 6.09, 18.95], [4.06, 8.12, 7.71], [6.09, 2.03, 7.31], [6.09, 2.02, 10.29], [4.06, 8.12, 10.43], [4.06, 0.0, 13.22], [6.09, 2.03, 13.22], [6.09, 2.03, 16.09], [4.06, 0.0, 16.16], [4.06, 8.11, 19.77], [6.09, 2.03, 18.95], [4.06, 4.06, 7.71], [6.09, 6.09, 7.31], [6.09, 6.08, 10.29], [4.06, 4.06, 10.43], [4.06, 4.06, 13.22], [6.09, 6.09, 13.22], [6.09, 6.09, 16.06], [4.06, 4.06, 16.15], [4.06, 4.06, 19.77], [6.09, 6.09, 18.85], [6.11, 6.09, 35.83], [5.3, 3.66, 35.89], [6.92, 4.47, 33.94], [4.49, 5.28, 33.94], [6.11, 6.09, 31.91], [5.3, 3.66, 31.98], [6.92, 4.47, 30.01], [4.49, 5.28, 30.01], [6.11, 6.09, 28.05], [5.3, 3.66, 28.05], [6.93, 4.47, 26.09], [4.49, 5.28, 26.1], [6.11, 6.09, 24.18], [5.29, 3.63, 24.15], [6.92, 4.49, 22.25], [4.51, 5.29, 22.25], [7.74, 2.84, 35.83], [6.92, 0.41, 35.89], [0.43, 1.22, 33.94], [6.11, 2.03, 33.94], [7.74, 2.84, 31.91], [6.92, 0.41, 31.98], [0.43, 1.22, 30.01], [6.11, 2.03, 30.01], [7.73, 2.85, 28.05], [6.92, 0.41, 28.05], [0.43, 1.22, 26.13], [6.11, 2.04, 26.12], [7.73, 2.87, 24.09], [6.93, 0.44, 24.15], [0.44, 1.25, 22.25], [6.11, 2.03, 22.16], [2.87, 4.47, 35.83], [2.05, 2.03, 35.89], [3.67, 2.84, 33.94], [1.24, 3.66, 33.94], [2.87, 4.47, 31.91], [2.05, 2.03, 31.98], [3.67, 2.85, 30.01], [1.24, 3.66, 30.01], [2.86, 4.47, 28.05], [2.05, 2.04, 28.05], [3.68, 2.85, 26.13], [1.24, 3.66, 26.13], [2.89, 4.48, 24.08], [2.05, 2.04, 24.2], [3.67, 2.82, 22.24], [1.26, 3.65, 22.24], [4.49, 1.22, 35.83], [3.67, 6.91, 35.89], [5.3, 7.72, 33.94], [2.86, 0.41, 33.94], [4.49, 1.22, 31.91], [3.67, 6.9, 31.98], [5.3, 7.72, 30.01], [2.86, 0.41, 30.01], [4.49, 1.22, 28.05], [3.67, 6.91, 28.05], [5.3, 7.72, 26.09], [2.86, 0.41, 26.13], [4.49, 1.2, 24.09], [3.64, 6.91, 24.15], [5.31, 7.7, 22.25], [2.83, 0.42, 22.25], [1.24, 7.72, 35.83], [0.42, 5.28, 35.89], [2.05, 6.09, 33.94], [7.73, 6.9, 33.94], [1.24, 7.72, 31.91], [0.42, 5.28, 31.98], [2.05, 6.09, 30.01], [7.73, 6.91, 30.01], [1.24, 7.72, 28.05], [0.43, 5.28, 28.05], [2.05, 6.09, 26.12], [7.73, 6.91, 26.1], [1.22, 7.71, 24.08], [0.46, 5.27, 24.15], [2.05, 6.09, 22.16], [7.71, 6.9, 22.25]], "relaxed_positions_A": [[8.12, 8.12, 7.71], [2.03, 2.03, 7.31], [2.03, 2.02, 10.29], [8.12, 8.12, 10.43], [0.0, 0.0, 13.22], [2.03, 2.03, 13.22], [2.03, 2.03, 16.04], [-0.0, -0.0, 16.18], [8.13, -0.0, 19.71], [2.03, 2.02, 18.81], [8.12, 4.06, 7.71], [2.03, 6.09, 7.31], [2.03, 6.08, 10.29], [8.12, 4.06, 10.43], [0.0, 4.06, 13.22], [2.03, 6.09, 13.22], [2.03, 6.09, 16.06], [8.12, 4.06, 16.18], [0.0, 4.04, 19.72], [2.03, 6.09, 18.93], [4.06, 8.12, 7.71], [6.09, 2.03, 7.31], [6.09, 2.02, 10.29], [4.06, 8.12, 10.43], [4.06, 0.0, 13.22], [6.09, 2.03, 13.22], [6.09, 2.03, 16.06], [4.06, -0.0, 16.18], [4.06, 8.13, 19.71], [6.09, 2.03, 18.93], [4.06, 4.06, 7.71], [6.09, 6.09, 7.31], [6.09, 6.08, 10.29], [4.06, 4.06, 10.43], [4.06, 4.06, 13.22], [6.09, 6.09, 13.22], [6.09, 6.09, 16.07], [4.06, 4.06, 16.18], [4.03, 4.06, 19.72], [6.09, 6.08, 18.87], [6.12, 6.09, 35.84], [5.3, 3.65, 35.9], [6.92, 4.47, 33.95], [4.49, 5.28, 33.95], [6.12, 6.09, 31.93], [5.3, 3.65, 31.99], [6.92, 4.47, 30.03], [4.49, 5.28, 30.03], [6.11, 6.09, 28.07], [5.3, 3.66, 28.07], [6.92, 4.47, 26.09], [4.49, 5.28, 26.09], [6.11, 6.09, 24.14], [5.28, 3.64, 24.13], [6.92, 4.48, 22.22], [4.5, 5.28, 22.22], [7.74, 2.84, 35.84], [6.92, 0.41, 35.9], [0.43, 1.22, 33.95], [6.11, 2.03, 33.95], [7.74, 2.84, 31.93], [6.92, 0.41, 31.99], [0.43, 1.22, 30.03], [6.11, 2.03, 30.03], [7.74, 2.84, 28.07], [6.92, 0.41, 28.07], [0.43, 1.22, 26.11], [6.11, 2.03, 26.11], [7.73, 2.86, 24.03], [6.94, 0.43, 24.13], [0.43, 1.24, 22.21], [6.11, 2.03, 22.16], [2.87, 4.46, 35.84], [2.05, 2.03, 35.9], [3.68, 2.84, 33.95], [1.24, 3.65, 33.95], [2.87, 4.47, 31.93], [2.05, 2.03, 31.99], [3.68, 2.84, 30.03], [1.24, 3.66, 30.03], [2.86, 4.47, 28.07], [2.05, 2.03, 28.07], [3.68, 2.85, 26.11], [1.24, 3.66, 26.11], [2.88, 4.48, 24.03], [2.05, 2.03, 24.16], [3.68, 2.82, 22.22], [1.26, 3.66, 22.21], [4.49, 1.22, 35.84], [3.68, 6.9, 35.9], [5.3, 7.71, 33.95], [2.86, 0.41, 33.95], [4.49, 1.22, 31.93], [3.68, 6.9, 31.99], [5.3, 7.72, 30.03], [2.86, 0.41, 30.03], [4.49, 1.22, 28.07], [3.68, 6.9, 28.07], [5.3, 7.71, 26.09], [2.87, 0.41, 26.11], [4.5, 1.2, 24.03], [3.66, 6.92, 24.13], [5.3, 7.7, 22.22], [2.84, 0.41, 22.22], [1.25, 7.71, 35.84], [0.43, 5.28, 35.9], [2.05, 6.09, 33.95], [7.74, 6.9, 33.95], [1.24, 7.71, 31.93], [0.43, 5.28, 31.99], [2.05, 6.09, 30.03], [7.74, 6.9, 30.03], [1.24, 7.72, 28.07], [0.43, 5.28, 28.07], [2.05, 6.09, 26.11], [7.73, 6.9, 26.09], [1.22, 7.71, 24.03], [0.45, 5.26, 24.13], [2.05, 6.09, 22.16], [7.72, 6.9, 22.22]], "largest_force_eV_per_A": 0.036}, "run_times": ["structure search with the learned potential PET-MAD and D3 (120 atoms): 217 s on 16 vCPUs (AMD EPYC).", "r²SCAN+rVV10 relaxation of a slab in our DFT code, 5 runs (40 to 120 atoms): 23 to 585 s each on 16 vCPUs (AMD EPYC, Intel Xeon).", "r²SCAN+rVV10 single point of a slab in our DFT code, 5 runs (40 to 120 atoms): 28 to 417 s each on 16 vCPUs (AMD EPYC)."]}